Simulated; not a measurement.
{"material": "amorphous SiO₂/largely crystalline HfO₂ with an oxide layer of 50% Ge and 50% Zr", "family": "dipole layers between amorphous silica and largely crystalline hafnia", "design": {"dopant": "Ge", "codopant": "Zr", "share": 50}, "added_cations_1e14_per_cm2": {"Ge": 3.63, "Zr": 3.63}, "method": "Learned potentials made this structure. NEP89 quenched the two films, and PET-MAD relaxed them, and then, with every mass set to 25 u, melted the middle of the stack at 5000 K, held it at 3200 K for 4.5 ps, cooled it to 1400 K in 9 ps and then to 100 K, and relaxed it. r²SCAN at 500 eV (PAW, Γ point, dipole correction) then relaxed it for up to 12 steps, towards 0.12 eV/Å. Atoms tagged 0 stayed where the potentials put them, and those tagged 2 moved as one body. The undoped stacks' and crystalline oxides' values were calculated beforehand in the DFT code, with the same PAW files. A threshold shift is the vacuum step of a blank, which is the same stack with a layer of HfO₂, less this stack's.", "check_against_measurements": "This method missed its check: for six elements, differences between mean shifts were 0.32 V off, where 0.25 was allowed and predicting no change gives 0.44. That supports a large change's direction, and not its size. The other quantities are unchecked. No measured shift was compared for Ge. No measured shift was compared for Zr.", "limits": "There is no silicon channel, gate metal or fixed charge, and the layer was put at the interface by hand. The potentials have no explicit long-range electrostatics. PET-MAD's energies favour large dipoles more than r²SCAN's do, so it probably exaggerates differences between layers. The slab's free faces can set its gap. The melt's height is fixed by an assumed volume for each oxide, which the added thickness mostly repeats.", "note": "This is one small glass. Its step scatters from glass to glass by 0.6 to 1.2 V, depending on the layer, so only the mean of many is a prediction. A state's shares are as the DFT code divides it among the atoms, and another division would give other shares.", "zero_of_the_shifts": "The blank only adds HfO₂ to HfO₂, which should shift nothing, yet its vacuum step lies 0.26 ± 0.05 V from that of the stack with no layer, for an unknown cause. So the zero of these shifts is unsure by about that much, and those from the blank were mostly more negative than the measured ones. This layer's mean shift is negative from the blank and positive from the stack with no layer, so the calculation doesn't show which way it moves a threshold.", "threshold_shift_of_all_cells_V": {"mean": -0.046, "standard_error": 0.062, "cells": 127, "mean_from_the_stack_with_no_layer": 0.218}, "r2SCAN": {"vacuum_step_hafnia_less_silica_eV": -2.107, "slab_gap_eV": 3.869, "highest_filled_state_shares": {"O": 0.96, "Si": 0.01, "Hf": 0.01, "Zr": 0.01, "Ge": 0.02}, "lowest_empty_state_shares": {"O": 0.51, "Si": 0.0, "Hf": 0.17, "Zr": 0.01, "Ge": 0.31}, "threshold_shift_V": 0.936, "largest_force_left_eV_per_angstrom": 0.07, "dopants": {"Ge": {"effective_coordination_number": 4.55, "oxygen_bond_angstrom": 1.804, "share_of_its_oxygens_on_Si": 0.18, "share_of_its_oxygens_on_Hf": 0.71}, "Zr": {"effective_coordination_number": 4.71, "oxygen_bond_angstrom": 2.042, "share_of_its_oxygens_on_Si": 0.31, "share_of_its_oxygens_on_Hf": 0.5}}, "Si_O_Si_bridges": 44, "oxygens_on_one_Si": 8, "O_O_bonds": 0}, "structure_from_the_learned_potentials": {"cell_angstrom": [10.5, 10.5, 29.0], "elements": "O O O O O Si Si O O O O O O O Si O O Si O O O Si Si Si Si O O Si O O O Si O Si O O O O O O O Si O O O Si O Si O O Si Si O O Si O Si O O Si Si O O O Si O Si O O Si O Si Hf Hf Hf Hf Hf O O O O Hf O O Hf O Hf Hf Hf O O O O Hf O Hf O O O O O O O O O O O O O O O Hf Hf O Hf O Hf O O O Hf O Hf O O O O Hf O Hf O Hf Hf Hf O O O O O O O O O Hf O O O O O O O O O Zr Ge O O O O Zr Zr Ge Ge O O Zr Ge O", "tags": "111011110011111000011110100010110000011011011000010000010010110001100001212121212122212122111222111222212211211212212212111122111111212212212211111111111111111111111111", "positions_angstrom": [[4.251, 9.155, 12.948], [2.703, 8.598, 10.741], [2.031, 4.675, 10.049], [6.349, 4.383, 5.682], [7.078, 8.84, 9.343], [4.215, 8.81, 11.385], [1.645, 4.449, 11.637], [5.046, 7.494, 11.117], [3.03, 7.819, 6.034], [0.044, 4.913, 8.413], [10.223, 0.213, 9.977], [8.005, 3.926, 11.891], [8.44, 9.599, 11.603], [5.798, 5.067, 11.348], [5.024, 9.539, 14.316], [4.617, 9.996, 6.203], [5.6, 1.878, 5.688], [1.66, 4.864, 8.469], [2.139, 3.711, 7.437], [1.248, 5.731, 12.543], [7.638, 7.089, 11.226], [6.462, 3.588, 11.431], [2.485, 9.246, 9.247], [7.954, 4.515, 5.946], [6.208, 6.467, 10.712], [3.749, 8.804, 8.383], [10.024, 2.492, 7.368], [2.183, 3.877, 5.816], [6.534, 2.937, 9.922], [4.959, 3.397, 7.762], [4.565, 3.018, 15.243], [9.28, 3.095, 11.34], [3.728, 3.622, 5.386], [8.817, 10.15, 6.082], [9.662, 0.844, 5.351], [1.021, 2.878, 5.22], [1.15, 9.013, 8.381], [5.623, 2.7, 12.455], [6.321, 6.378, 9.096], [2.187, 6.271, 7.874], [0.262, 3.542, 11.779], [3.584, 0.828, 10.524], [5.723, 0.973, 8.161], [9.569, 8.262, 9.688], [2.488, 0.351, 9.452], [6.803, 7.678, 8.233], [1.872, 5.429, 5.407], [10.202, 9.527, 8.865], [5.679, 7.827, 7.064], [4.745, 10.185, 10.663], [5.149, 3.364, 6.134], [10.038, 2.383, 5.74], [9.385, 9.998, 7.584], [8.171, 4.303, 7.562], [5.798, 0.552, 6.579], [4.135, 2.212, 9.962], [9.48, 3.697, 8.31], [8.848, 3.365, 5.2], [8.961, 1.608, 11.854], [4.233, 8.568, 6.869], [8.182, 8.439, 10.515], [9.22, 3.093, 9.739], [7.244, 10.468, 6.199], [8.555, 5.945, 5.43], [9.135, 7.288, 6.149], [2.925, 0.911, 12.017], [5.387, 2.378, 8.938], [8.223, 7.359, 7.508], [0.26, 7.228, 6.327], [1.817, 6.752, 6.362], [8.934, 8.699, 5.348], [9.631, 0.205, 11.5], [0.91, 1.367, 23.364], [5.149, 4.852, 19.559], [3.505, 3.117, 22.279], [10.206, 8.491, 19.701], [8.753, 6.617, 22.255], [3.686, 3.032, 20.135], [2.388, 4.866, 21.983], [6.615, 4.862, 18.098], [7.634, 4.868, 21.971], [3.746, 4.711, 16.092], [4.876, 3.121, 23.752], [7.318, 10.111, 23.789], [6.17, 1.366, 23.375], [3.357, 8.277, 18.475], [3.506, 6.619, 22.276], [7.774, 3.16, 18.508], [8.751, 10.117, 22.254], [2.062, 3.115, 23.8], [9.086, 6.612, 20.105], [9.052, 10.192, 20.152], [1.894, 8.913, 13.854], [6.17, 4.867, 23.372], [10.12, 3.117, 23.73], [0.914, 4.864, 23.365], [5.526, 5.501, 15.28], [7.03, 10.464, 16.387], [9.131, 4.898, 18.099], [4.915, 1.373, 21.793], [4.916, 8.367, 21.792], [7.319, 6.617, 23.786], [2.061, 6.617, 23.792], [6.304, 10.032, 19.734], [7.634, 8.366, 21.968], [10.162, 1.37, 21.774], [6.254, 3.18, 19.955], [9.054, 3.173, 20.108], [10.163, 8.371, 21.776], [7.242, 2.991, 16.367], [3.389, 6.848, 15.656], [6.172, 8.364, 23.37], [7.705, 6.657, 18.432], [7.318, 3.118, 23.788], [0.914, 8.368, 23.363], [3.666, 6.432, 20.198], [3.503, 10.12, 22.275], [4.874, 10.12, 23.747], [1.718, 1.628, 18.262], [2.06, 10.118, 23.796], [7.729, 10.211, 18.196], [4.197, 5.941, 17.84], [5.142, 1.31, 19.679], [6.237, 6.626, 19.904], [10.121, 6.618, 23.73], [4.874, 6.619, 23.752], [8.859, 8.44, 18.217], [5.075, 8.389, 19.661], [1.002, 10.017, 19.432], [2.611, 10.216, 18.119], [1.028, 6.957, 19.291], [10.44, 4.956, 19.614], [8.752, 3.118, 22.256], [10.464, 1.363, 19.627], [2.387, 1.369, 21.98], [10.163, 4.865, 21.778], [2.845, 3.682, 12.401], [2.39, 8.371, 21.982], [4.913, 4.872, 21.792], [2.362, 1.26, 14.42], [10.118, 10.123, 23.729], [7.634, 1.366, 21.977], [4.318, 0.784, 17.761], [5.442, 7.459, 16.065], [0.995, 3.19, 19.937], [5.259, 0.646, 14.37], [9.144, 4.876, 14.642], [0.296, 10.468, 12.557], [6.188, 8.427, 14.52], [3.921, 3.489, 17.77], [3.766, 10.21, 20.103], [6.598, 1.51, 18.287], [4.123, 9.164, 15.652], [5.74, 1.473, 16.281], [2.695, 6.58, 18.702], [0.778, 7.085, 15.384], [1.982, 4.384, 15.308], [1.808, 4.895, 18.435], [9.105, 1.368, 18.17], [7.464, 4.859, 15.617], [3.885, 2.364, 13.456], [1.831, 0.062, 13.323], [2.458, 3.176, 18.792], [1.661, 9.307, 16.688], [7.513, 6.676, 16.408], [0.565, 5.445, 14.414], [2.193, 8.195, 15.431], [6.174, 8.2, 17.91]]}, "structure_after_r2SCAN": {"cell_angstrom": [10.5, 10.5, 29.0], "elements": "O O O O O Si Si O O O O O O O Si O O Si O O O Si Si Si Si O O Si O O O Si O Si O O O O O O O Si O O O Si O Si O O Si Si O O Si O Si O O Si Si O O O Si O Si O O Si O Si Hf Hf Hf Hf Hf O O O O Hf O O Hf O Hf Hf Hf O O O O Hf O Hf O O O O O O O O O O O O O O O Hf Hf O Hf O Hf O O O Hf O Hf O O O O Hf O Hf O Hf Hf Hf O O O O O O O O O Hf O O O O O O O O O Zr Ge O O O O Zr Zr Ge Ge O O Zr Ge O", "tags": "111011110011111000011110100010110000011011011000010000010010110001100001212121212122212122111222111222212211211212212212111122111111212212212211111111111111111111111111", "positions_angstrom": [[4.371, 9.288, 12.934], [2.725, 8.662, 10.761], [2.03, 4.704, 10.048], [6.349, 4.383, 5.682], [7.077, 8.847, 9.339], [4.245, 8.882, 11.384], [1.619, 4.538, 11.63], [5.051, 7.545, 11.137], [3.03, 7.819, 6.034], [0.044, 4.913, 8.413], [10.221, 0.222, 9.97], [7.983, 3.949, 11.895], [8.429, 9.636, 11.589], [5.783, 5.1, 11.346], [5.077, 9.734, 14.309], [4.617, 9.996, 6.203], [5.6, 1.878, 5.688], [1.66, 4.864, 8.469], [2.139, 3.711, 7.437], [1.259, 5.853, 12.511], [7.632, 7.117, 11.238], [6.447, 3.62, 11.416], [2.488, 9.265, 9.244], [7.954, 4.515, 5.946], [6.198, 6.503, 10.721], [3.749, 8.804, 8.383], [10.024, 2.492, 7.368], [2.183, 3.877, 5.816], [6.533, 2.95, 9.919], [4.959, 3.397, 7.762], [4.57, 3.224, 15.23], [9.272, 3.143, 11.344], [3.728, 3.622, 5.386], [8.817, 10.15, 6.082], [9.662, 0.844, 5.351], [1.021, 2.878, 5.22], [1.15, 9.013, 8.381], [5.591, 2.736, 12.43], [6.312, 6.393, 9.109], [2.187, 6.271, 7.874], [0.234, 3.648, 11.787], [3.577, 0.872, 10.501], [5.723, 0.973, 8.161], [9.57, 8.268, 9.699], [2.488, 0.374, 9.431], [6.803, 7.678, 8.233], [1.872, 5.429, 5.407], [10.202, 9.527, 8.865], [5.679, 7.827, 7.064], [4.751, 10.244, 10.628], [5.149, 3.364, 6.134], [10.038, 2.383, 5.74], [9.385, 9.998, 7.584], [8.171, 4.303, 7.562], [5.798, 0.552, 6.579], [4.122, 2.255, 9.94], [9.48, 3.697, 8.31], [8.848, 3.365, 5.2], [8.993, 1.651, 11.864], [4.233, 8.568, 6.869], [8.18, 8.46, 10.514], [9.215, 3.106, 9.745], [7.244, 10.468, 6.199], [8.555, 5.945, 5.43], [9.135, 7.288, 6.149], [2.925, 0.99, 11.996], [5.39, 2.382, 8.932], [8.223, 7.359, 7.508], [0.26, 7.228, 6.327], [1.817, 6.752, 6.362], [8.934, 8.699, 5.348], [9.626, 0.236, 11.489], [0.854, 1.651, 23.398], [5.094, 5.142, 19.603], [3.449, 3.402, 22.314], [10.157, 8.766, 19.737], [8.697, 6.901, 22.29], [3.614, 3.323, 20.167], [2.332, 5.15, 22.018], [6.575, 5.151, 18.166], [7.577, 5.152, 22.006], [3.794, 4.933, 16.09], [4.82, 3.406, 23.787], [7.262, 10.396, 23.824], [6.114, 1.65, 23.41], [3.271, 8.54, 18.514], [3.45, 6.903, 22.311], [7.703, 3.423, 18.569], [8.695, 10.401, 22.289], [2.006, 3.399, 23.835], [9.028, 6.881, 20.141], [9.0, 10.472, 20.196], [2.014, 9.05, 13.815], [6.114, 5.151, 23.407], [10.064, 3.401, 23.765], [0.858, 5.149, 23.4], [5.635, 5.698, 15.352], [6.995, 10.713, 16.444], [9.081, 5.145, 18.109], [4.859, 1.658, 21.828], [4.859, 8.652, 21.827], [7.263, 6.901, 23.821], [2.005, 6.902, 23.827], [6.233, 10.298, 19.766], [7.578, 8.651, 22.003], [10.106, 1.655, 21.809], [6.177, 3.45, 19.995], [8.992, 3.458, 20.152], [10.107, 8.655, 21.81], [7.226, 3.244, 16.435], [3.496, 7.028, 15.602], [6.116, 8.649, 23.405], [7.649, 6.948, 18.5], [7.262, 3.402, 23.823], [0.858, 8.652, 23.398], [3.596, 6.709, 20.237], [3.447, 10.404, 22.31], [4.818, 10.404, 23.782], [1.663, 1.898, 18.293], [2.003, 10.402, 23.831], [7.684, 10.493, 18.246], [4.137, 6.184, 17.889], [5.064, 1.578, 19.698], [6.171, 6.915, 19.97], [10.065, 6.902, 23.765], [4.818, 6.903, 23.787], [8.801, 8.722, 18.275], [5.0, 8.66, 19.683], [0.927, 10.283, 19.413], [2.549, 10.485, 18.11], [0.96, 7.222, 19.316], [10.383, 5.225, 19.632], [8.695, 3.402, 22.29], [10.414, 1.641, 19.659], [2.331, 1.654, 22.015], [10.106, 5.15, 21.812], [2.817, 3.782, 12.41], [2.333, 8.655, 22.017], [4.857, 5.156, 21.828], [2.323, 1.404, 14.384], [10.062, 10.407, 23.764], [7.578, 1.651, 22.012], [4.271, 1.019, 17.77], [5.511, 7.674, 16.063], [0.93, 3.462, 19.964], [5.244, 0.843, 14.412], [9.221, 5.126, 14.707], [0.286, 10.478, 12.554], [6.283, 8.683, 14.57], [3.874, 3.712, 17.78], [3.696, 10.486, 20.133], [6.531, 1.777, 18.33], [4.148, 9.336, 15.625], [5.717, 1.729, 16.307], [2.636, 6.836, 18.726], [0.894, 7.298, 15.424], [2.041, 4.602, 15.308], [1.75, 5.164, 18.487], [9.047, 1.649, 18.222], [7.58, 5.115, 15.735], [3.866, 2.495, 13.465], [1.827, 0.186, 13.282], [2.406, 3.451, 18.806], [1.71, 9.572, 16.631], [7.552, 6.959, 16.48], [0.637, 5.684, 14.414], [2.309, 8.415, 15.427], [6.114, 8.438, 17.952]]}, "run_times": ["melt and quench of 2 cells with the learned potential PET-MAD, 64 runs (168 atoms): 2,109 to 6,136 s each on 4 vCPUs (AMD EPYC, Intel Xeon).", "r²SCAN relaxation, 128 runs (168 atoms): 109 to 1,569 s each on 16 vCPUs (AMD EPYC, Intel Xeon).", "HSE06 single point, 4 runs (168 atoms): 424 to 1,477 s each on 16 vCPUs (AMD EPYC, Intel Xeon)."]}